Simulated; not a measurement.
{"formula": "Ni3P", "space_group": "I-4", "property": "surface energy and work function", "of": {"face": "(1 0 0)", "termination": "Ni, with P at 0.14 Å beneath it as cut"}, "method": {"name": "r²SCAN on a slab", "program": "dft", "known_error": "In our r²SCAN tests, work functions were 0.2 eV too low on average and up to 0.7 (37 faces of 16 crystals), and five elements' mean surface energies within 21% of measurement; compounds' are untested."}, "notes": ["The slab has no spin, so any moment that Ni would take up at the face is left out.", "The surface stress is rough: in our test on one face of a metal, it went from 0.8 to 1.9 N/m with the mesh and the thickness.", "The cut breaks 46.9 Ni–Ni (2.40 to 2.81 Å) and 20.8 Ni–P (2.25 to 2.33 Å) bonds per nm², for the two new faces together.", "The slab is bare and stoichiometric. A learned potential (PET-OMat) chose its cut and starting positions, from which r²SCAN relaxed it. A reconstruction may have been missed, and no other thickness was tried."], "structure": {"cell": {"a": 8.866, "c": 4.328}, "sites": [["Ni", "8g", 0.0327, 0.1344, 0.2264], ["Ni", "8g", 0.0768, 0.6118, 0.0084], ["Ni", "8g", 0.1675, 0.7204, 0.4953], ["P", "8g", 0.0487, 0.2149, 0.7309]], "relaxed_in": "r²SCAN", "starting_structure": "a measured one from the Crystallography Open Database", "slab": {"atoms": 48, "thickness_A": 13.3, "surface_cell": {"a": 4.33, "b": 8.87, "gamma": 90.0}}}, "values": {"surface_energy_J_per_m2": 1.86, "work_function_eV": 4.77, "tensile_surface_stress_averaged_over_directions_N_per_m": 2.5, "outer_atoms_move_out_from_slab_middle_A": {"Ni": -0.18}}, "ground_state": {"method": "r²SCAN", "program": "dft", "energy_above_hull_meV_per_atom": 0, "magnetic_order": "none"}, "run_times": {"this_property": ["The learned potential PET-OMat, first guess at the structure, which DFT may not use (16 atoms): 10 s on 4 vCPUs (Intel Xeon).", "The learned potential PET-OMat, screening and relaxations of candidate slabs, 3 runs (at most 112 atoms): from 87 s (1 face) to 4.3 min (15 faces) on 16 vCPUs, summing to 7.8 min.", "r²SCAN relaxation in a fixed cell, 4 runs (cell with vacuum, 5 steps): from 62 s (32 atoms, 81 k-points) to 5.2 min (96 atoms, 18 k-points) on 16 vCPUs (AMD EPYC), summing to 11 min.", "r²SCAN single point, 8 runs: from 79 s (32 atoms, 169 k-points, cell with vacuum) to 5.9 min (96 atoms, 45 k-points, cell with vacuum) on 16 vCPUs (AMD EPYC), summing to 22 min.", "Together these used 11 vCPU-hours.", "These runs were for 4 cuts of its faces together."]}}